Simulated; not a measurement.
{"formula": "MnIn5I7", "space_group": "Cm", "property": "magnetic ground state among collinear orders", "method": {"name": "r²SCAN+U+rVV10 (U = 1.7 eV on Mn)", "program": "dft", "known_error": "On oxides and halides with a U in our tests, it told rightly whether a magnet has a net moment or is an antiferromagnet in 158 of 184, missed measured ordered moments by 0.3 μB on average, and gave an order to 10 of 11 that really have none. Its competing phases and elements may have used any of our builds. Put on one zero, their energies agreed within 0.13 meV per atom in nine of ten, but about one magnetic run in fifty ended in another state."}, "notes": ["The moments are spins alone, and a site's is that within a sphere whose radius is about 0.4 of its atom's shortest bond.", "The values with spin–orbit coupling rest on a further run, with no atom moved and the spins started along c. All the others leave it out.", "In our tests on five chlorides and bromides, the gap in r²SCAN with a U was up to 1.5 eV too narrow.", "With spin–orbit coupling a gap in r²SCAN+U+rVV10 is usually too narrow, so it needn't be nearer the real one than the gap without."], "caution": "Some of these results are doubtful; see the notes after them.", "structure": {"cell": {"a": 11.931, "b": 10.408, "c": 8.992, "beta": 102.19}, "sites": [["Mn", "2a", 0, 0, 0], ["In", "2a", -0.0135, 0, 0.5014], ["In", "4b", 0.1684, 0.3222, 0.9582], ["In", "4b", 0.1998, 0.216, 0.4608], ["I", "2a", 0.2051, 0, 0.9123], ["I", "2a", 0.7203, 0, 0.3196], ["I", "2a", 0.8258, 0, 0.7507], ["I", "4b", 0.5011, 0.1948, 0.6261], ["I", "4b", 0.4697, 0.2816, 0.1526]], "relaxed_in": "r²SCAN+U+rVV10 (U = 1.7 eV on Mn)", "starting_structure": "a calculated one from the Alexandria database"}, "values": {"magnetic_order": "ferromagnetic", "kind_of_order_is_decided_in_this_method": false, "net_moment_μB_per_formula_unit": 5.0, "magnetisation_T": 0.11, "site_moments_μB": {"Mn": 4.51}, "with_spin_orbit": {"sizes_of_spin_moments_μB": {"Mn": 4.51}, "net_spin_moment_μB_per_formula_unit": 5.0}, "without_it_on_the_same_k_points": {"sizes_of_spin_moments_μB": {"Mn": 4.51}, "net_spin_moment_μB_per_formula_unit": 5.0}, "list_of_orders": [{"order": "spins opposed in all of the Mn–Mn pairs at 7.92 Å and all at 8.99 Å", "energy_meV_per_magnetic_atom": -0.2}, {"order": "spins opposed in all of the Mn–Mn pairs at 7.92 Å and none at 8.99 Å", "energy_meV_per_magnetic_atom": -0.1}, {"order": "spins opposed in half of the Mn–Mn pairs at 7.92 Å and all at 8.99 Å", "energy_meV_per_magnetic_atom": -0.1}, {"order": "spins opposed in half of the Mn–Mn pairs at 7.92 Å and none at 8.99 Å", "energy_meV_per_magnetic_atom": -0.1}, {"order": "parallel spins", "energy_meV_per_magnetic_atom": 0}]}, "ground_state": {"method": "r²SCAN+U+rVV10", "program": "dft", "energy_above_hull_meV_per_atom": 108}, "notes_on_the_results": {"notes": ["By their coarse meshes of k-points, the list's energies can be several meV off.", "The crystal's relaxation moved far from the starting structure.", "The magnetic order is undecided, since the lowest states are too close to rank with confidence. One of them has opposed spins and no net moment, and the values are for another. The spins lie 7.9 Å or more apart and hardly couple, so they would be paramagnetic at all but the lowest temperatures.", "No state is clearly lower than this one, of those found from ten collinear starts. The list's distances and energies, per Mn, are from rougher runs with fewer k-points, on the structure relaxed from parallel spins. With the full k-points, and relaxed only where that promised a gain, the best other state lies 0.2 meV per Mn lower. That is so slight that parallel spins are shown by convention. The list leaves out further states, from −0.1 up."]}}